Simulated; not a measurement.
{"formula": "K2Na4Be2O5", "space_group": "P4_2/mnm", "property": "point defect", "of": {"defect": "Gd on Na's site", "site": ["Na", "4e", 0, 0, 0.2256]}, "method": {"name": "r²SCAN supercell at one k-point, searched from several starting structures in PBEsol, corrected for its size, and set against HSE06's band edges, with the 4f electrons of Gd held in the core, as many as Gd³⁺ has, but put in the valence for a final correction to the energy", "program": "VASP 6.6.1, with our DFT code for the band edges and the permittivity, and pydefect 0.10.1 for the correction", "known_error": "This sort of defect wasn't checked systematically, but donors' levels deeper than 0.1 eV were 0.4 eV from measured ones on average, and anion vacancies' 0.6 eV; any level at which the 4f shell of Gd gains or loses an electron is missing, and so is any charge that needs one; formation energies were 0.5 eV off for Schottky and Frenkel pairs, nearly all in halides, and a like calculation of neutral oxygen vacancies was 0.8 eV off. The correction for Gd's 4f electrons hasn't been checked against measurement."}, "notes": ["Charges from +2 to 0 were calculated, in a supercell of 104 atoms whose images lie 11.8 Å apart. There, at one mean-value k-point, away from Γ, VASP relaxed eleven defect structures with PBEsol, and then, with r²SCAN, the best at each charge that the defect held. A relaxation stops, often at its first step in the second functional, once it is predicted to gain under 4 meV more in the first or 8 meV in the second, and that gain is counted. One that runs out of steps may have up to 50 meV left. The size correction (after Kumagai and Oba) uses a static permittivity of 6.4 to 7.3 by axis. Of two sites it is on the one that is lowest at a charge of +2, by 0.41 eV in PBEsol. Its other charges were started only there, and on another site its levels may differ.", "The remaining notes are on the crystal's structure and ground state.", "The gap in r²SCAN is typically 20 to 30% too narrow, by our tests."], "caution": "Some of these results are doubtful; see the notes after them.", "values": {"host_band_gap_eV": 4.14, "stable_charges": [2, 1], "further_charges_may_be_stable": true, "transition_levels": [{"charges": "+2/+1", "above_valence_band_eV": null, "below_conduction_band_eV": null}], "formation_energy_with_fermi_level_at_valence_band_top_eV": {"+2": -3.82, "+1": null}, "formation_energy_with_fermi_level_in_mid_gap_eV": 0.32, "growth_for_these_energies": {"favours_the_defect": "most", "chemical_potentials_from_elements_at_0_K_eV": {"Gd": -3.15, "Na": -0.04}, "in_equilibrium_with": ["elemental K", "solid Na₂BeO₂ from the Materials Project", "solid NaGdO₂ from the Materials Project", "solid KNa₅Be₈O₁₁ (structure by analogy)"]}}, "structure": {"cell": {"a": 5.923, "c": 9.948}, "sites": [["K", "4f", 0.32, 0.32, 0], ["Na", "4d", 0, 0.5, 0.25], ["Na", "4e", 0, 0, 0.2256], ["Be", "4g", 0.1873, 0.8127, 0], ["O", "2a", 0, 0, 0], ["O", "8j", 0.2257, 0.2257, 0.3619]], "relaxed_in": "r²SCAN", "starting_structure": "a calculated one from the Materials Project"}, "ground_state": {"method": "r²SCAN", "program": "our DFT code", "energy_above_hull_meV_per_atom": 0, "magnetic_order": "none"}, "notes_on_the_results": {"notes": ["Aligned by the mean electrostatic potential, HSE06's valence-band top lies 0.80 eV below r²SCAN's, and its conduction-band bottom 0.18 eV above r²SCAN's, whose gap is 3.17 eV with the supercell's settings. Unless it is said below, a deep level stays put while those edges move, so its depth changes by that edge's shift.", "The level (+2/+1) isn't settled: at a charge of +1, no state was found that holds its electron, but with a calculated band mass of 0.45 free-electron masses that would be bound too tightly for a hydrogen-like model. It isn't known whether the defect can turn negative.", "At a charge of +2, it has 5 O at 2.17 to 2.30 Å, where Na had 5 O at 2.24 to 2.46 Å.", "The 4f electrons of Gd are held in the core, so any band edge, level or trapping that they would bring is left out. But the competing phases have those electrons in the valence. So VASP repeated the finished supercell that way at a charge of +2, with the atoms held and seven more unpaired electrons, and likewise the ferromagnetic metal. That moved the formation energy by +0.31 eV at +2, which the energies here include. The change at +2 is taken to hold at charges of +1 and 0 too, where Gd's own state is much the same.", "These further numbers aren't settled. With a calculated band mass of 0.45 free-electron masses, a hydrogen-like model would bind the electron at a charge of +1 by roughly 0.54 eV, though it doesn't hold for so tight an orbit.", "Whether a charge more negative than +1 is stable isn't known, since that turns on an energy that this method can't give.", "These numbers aren't settled, and are only for information. With the Fermi level at the valence-band top, the formation energy came out at 0.07 eV or less at a charge of +1 and 4.08 eV or less at 0. A bound isn't a run's energy, but that of the next charge with a weakly bound carrier added.", "O₂ is taken as no richer than at 1000 K and 1 bar, and all else is at 0 K. With the Fermi level less than 1.91 eV above the valence-band top its energy is below zero, so it would form until it had pushed the Fermi level back.", "Only the nearest neighbours are listed, so longer bonds may be left out. HSE06 often makes so wide a gap too narrow, by a few tenths of an eV or, in the widest, by over 2 eV, so levels may lie further from one edge or both than is given, and one just inside the true gap may be missed. The edges' error also passes into the formation energies of charged states, and of those with a shallow or localised carrier."]}, "run_times": {"this_property": ["Our DFT code, r²SCAN single point (26 atoms, 36 k-points): 16 s on 4 vCPUs (Intel Xeon).", "Our DFT code, HSE06 single point with band energies (26 atoms, 18 k-points, bands at 1 k-point): 33 s on 16 vCPUs (AMD EPYC).", "Our DFT code, r²SCAN single point with band energies (26 atoms, 75 k-points, bands at 4 k-points): 12 s on 4 vCPUs (Intel Xeon).", "Our DFT code, r²SCAN DFPT Γ-point phonons, permittivity and Born charges with their ground state (26 atoms, 36 k-points, further k-points of its own for the field's response): 37 s on 16 vCPUs (AMD EPYC).", "pydefect, finite-size charge corrections, 8 runs: 2 to 3 s each on 4 vCPUs, summing to 20 s.", "Its runs, timed or not, include those on the perfect crystal, and any on an element, but not those behind its hull of competing phases."]}}